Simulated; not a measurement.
{"formula": "LaAl3AmO7", "space_group": "P2_1", "property": "refractive index and optical absorption", "method": {"name": "r²SCAN by independent particles, moved to HSE06's gap, without excitons, local fields, phonons or spin–orbit coupling", "program": "dft", "known_error": "In our test on PbTe, whose gap spin–orbit coupling nearly closes, this method falsely made it a solar cell of 28% efficiency."}, "notes": ["Spin–orbit coupling, which is left out, splits a partly filled f shell, and may change the gap and this spectrum markedly.", "The onsets share the error of HSE06's gap. We have no test on such magnets, and in our tests on four magnetic dioxides of actinides HSE06 missed the measured gap by 0.3 eV on average.", "The remaining notes are on the crystal's structure and ground state.", "Nearly all the compounds of Am from which the hull is built are copies of like elements' compounds, so a missing competing phase is likelier than usual.", "A partly filled 5f shell has several states in r²SCAN, and a calculation can end in one that is up to 0.1 eV per atom above the lowest, with another gap and another ranking of the magnetic orders. In our tests against measurement, r²SCAN bound trivalent americium too weakly, by about 0.8 eV for each Am atom, and tetravalent by 0.4. So it can make americium divalent where it really isn't.", "The ground state's moments on americium are the spins alone, without the orbital moments that spin–orbit coupling brings. In trivalent americium, the usual kind, the orbital moment cancels the spin, so americium may really have no moment.", "r²SCAN puts the filled 5f levels of americium too high and the empty ones too low, so the real gap may be much wider than r²SCAN's, as it was by 1.5 to 2 eV in our tests of three dioxides.", "With spin–orbit coupling a gap in r²SCAN is usually too narrow, so it needn't be nearer the real one than the gap without.", "r²SCAN can choose the wrong magnetic order, or give one to a crystal that really has none."], "caution": "Some of these results are doubtful; see the notes after them.", "values": {"refractive_index_at_long_wavelengths": 1.94, "electronic_permittivity": 3.77, "refractive_index_at_589_nm": 2.11, "refractive_index_at_589_nm_by_polarisation": {"nearly perpendicular to the bc plane": 2.03, "along b": 2.1, "at 9° from c": 2.2}, "birefringence_at_long_wavelengths": 0.057, "birefringence_at_589_nm": 0.171, "abbe_number": null, "onset_of_direct_absorption_at_1_per_μm_eV": 1.38, "onset_above_band_gap_eV": 0.16, "onset_of_direct_absorption_at_10_per_μm_eV": 2.37, "direct_absorption_at_589_nm_per_μm": 1.8, "efficiency_of_an_ideal_solar_cell_0.5_μm_thick_by_direct_absorption_percent": 25.4}, "structure": {"cell": {"a": 5.245, "b": 7.887, "c": 7.895, "beta": 90.01}, "sites": [["La", "2a", 0.0075, 0, 0.0936], ["Al", "2a", 0.4619, 0.8037, 0.8952], ["Al", "2a", 0.4652, 0.5167, 0.6084], ["Al", "2a", 0.499, 0.1603, 0.754], ["Am", "2a", 0.0112, 0.3237, 0.4149], ["O", "2a", 0.2045, 0.0168, 0.3782], ["O", "2a", 0.2072, 0.3011, 0.0963], ["O", "2a", 0.3011, 0.7421, 0.0842], ["O", "2a", 0.3107, 0.3281, 0.6763], ["O", "2a", 0.3145, 0.9995, 0.8499], ["O", "2a", 0.3278, 0.5682, 0.412], ["O", "2a", 0.3306, 0.6621, 0.7503]], "relaxed_in": "r²SCAN", "starting_structure": "a guess, made by putting other elements into another crystal's structure, with its cell estimated from like compounds, by learned potentials and a fit to DFT's volumes"}, "ground_state": {"method": "r²SCAN", "program": "dft", "energy_above_hull_meV_per_atom": 7, "magnetic_order": "ferromagnetic", "kind_of_order_is_decided_in_this_method": false}, "notes_on_the_results": {"notes": ["Spin–orbit coupling takes much of r²SCAN's gap, so this spectrum, which lacks it, may be far from the real one.", "Every transition is moved up by 1.03 eV, which makes the least direct gap 1.25 eV, as in HSE06. The band gap in HSE06 is 1.22 eV, and without phonons nothing is absorbed between the two.", "The transition across r²SCAN's least direct gap, at Γ, is forbidden or nearly so: its Kane energy 2|p|²/m is under 0.01 eV. No transition at that point up to 3.0 eV higher has a mean Kane energy of 1 eV.", "The polarisations' onsets lie close together: their spread, from where one reaches 1 per μm to where all do, is 0.05 eV.", "Up to 8 eV, the mean ε₂, smoothed by 0.1 eV, has peaks of 2.1 at 2.5 eV, 1.1 at 3.3 eV, 0.58 at 4.3 eV and 0.50 at 5.3 eV.", "Light of 589 nm lies above the direct gap, so the index there is the real part of a complex one, which we haven't tested and which can change fast with the wavelength. The mean index doesn't rise from 656 nm to 486, where it is 2.03 and 1.96, so it has no Abbe number.", "Sunlight (AM1.5G) offers 39.0 mA/cm² above the band gap of 1.22 eV, of which a film 500 nm thick on a mirror, with no reflection at its front, absorbs 30.0. With only the radiative loss of a perfect absorber with that gap, a film's efficiency would be 25.4%. That is as uncertain as the absorption near the edge.", "The shift exceeds the gap that it corrects, so the strength of the absorption near the edge is uncertain. Where that absorption is strong, the index is uncertain too, even at long wavelengths. In a magnet one shift for all transitions is crude, and those within an ion's own shell, which colour many such crystals, are missing. With Am, spin–orbit coupling could lower the edge by anything from almost nothing to about 1.2 eV, and no value from this spectrum is corrected for that. If p, d or f levels of Am form a band edge, spin–orbit coupling mixes them, which can brighten a weak or forbidden transition, though not one that parity forbids. r²SCAN misplaces the f levels of La and Am, so the transitions from or to them are unreliable.", "The remaining notes are on the crystal's structure and ground state.", "The magnetic order is undecided, since the lowest states are too close to rank with confidence.", "The gap depends on the order: in r²SCAN and on the same k-points, another state, with opposed spins and no net moment, has a gap that is 0.07 eV wider."]}, "run_times": {"this_property": ["HSE06 single point with band energies (24 atoms, 24 k-points, bands at 4 k-points, spin-polarised): 4.2 min on 16 vCPUs (Intel Xeon).", "PBEsol+U single point (24 atoms, 12 k-points, spin-polarised): 36 s on 4 vCPUs (Intel Xeon).", "HSE06 single point (24 atoms, 24 k-points, spin-polarised): 4.5 min on 16 vCPUs (Intel Xeon).", "r²SCAN single point with independent-particle optics, 2 runs (24 atoms, 128 k-points, spin-polarised): 2.0 min (1 k-point for the optics, 76 empty bands) and 40 min (119 empty bands, k·p interpolation between the k-points) on 16 vCPUs (Intel Xeon).", "Together these used 14 vCPU-hours."]}}